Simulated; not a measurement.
{"formula": "BaCaAg", "space_group": "I4mm", "property": "relaxed structure and formation energy", "method": {"name": "r²SCAN", "program": "dft", "known_error": "On alloys and other crystals with few anions or none in our tests, it missed measured formation enthalpies by 0.05 eV per atom and volumes by 1.5% on average. Its competing phases and elements may have used any of our builds. Put on one zero, their energies agreed within 0.13 meV per atom in nine of ten, but about one magnetic run in fifty ended in another state."}, "notes": ["A learned potential took the relaxation's first steps, and DFT finished it. No distortion of lower symmetry was looked for, except any that an order of spins or orbitals brings, so the crystal may be unstable against one.", "In our tests the cohesive energies of 22 transition metals missed by 0.4 eV per atom on average, and a compound carries its elements' errors in proportion.", "The states at the Fermi level are averaged over about 0.1 eV."], "values": {"formation_energy_eV_per_atom": null, "cohesive_energy_eV_per_atom": 2.49, "band_gap_eV": 0.0, "states_at_fermi_level_per_eV_per_atom": 0.71, "unenhanced_sommerfeld_coefficient_mJ_per_K2_per_mol_of_atoms": 1.66, "density_g_per_cm3": 4.3, "volume_Å3_per_atom": 36.72, "magnetic_order": "ferrimagnetic", "kind_of_order_is_decided_in_this_method": true, "net_moment_μB_per_formula_unit": 0.08, "dimensions_of_bonding": 3, "is_polar": true, "nearest_neighbours_Å": {"Ca–Ag": 3.19, "Ba–Ag": 3.53}, "neighbours": {"Ba": "4 Ag at 3.53 Å, 5 Ca (1 at 3.73 and 4 at 4.39 Å) and 4 Ba at 3.93 Å", "Ca": "4 Ag at 3.19 Å, 5 Ba (1 at 3.73 and 4 at 4.39 Å) and 4 Ca at 3.93 Å", "Ag": "4 Ca at 3.19 Å and 4 Ba at 3.53 Å"}, "shortest_distances_of_other_pairs_Å": {"Ag–Ag": 3.93}, "energy_above_hull_meV_per_atom": null}, "structure": {"cell": {"a": 3.931, "c": 14.258}, "sites": [["Ba", "2a", 0, 0, 0], ["Ca", "2a", 0, 0, 0.2619], ["Ag", "2a", 0, 0, 0.6521]], "relaxed_in": "r²SCAN", "before_relaxation": {"source": "a calculated one from the Alexandria database", "space_group": "I4mm", "cell": {"a": 3.973, "c": 14.016}, "sites": [["Ba", "2a", 0, 0, 0], ["Ca", "2a", 0, 0, 0.2674], ["Ag", "2a", 0, 0, 0.656]]}}, "notes_on_the_results": {"notes": ["The energy above the hull has no value, since the competing phases weren't searched for spins that no one atom holds, which could lower them too. Nor were the elements, so the formation energy, which such spins could change by much of its size, has no value either. Another structure of this formula, one from Alexandria in space group P2_1/c, lies 18 meV per atom below the crystal's state without spin.", "The spin density's absolute value adds up to 0.66 μB per formula unit, and the moments within atomic spheres, without their signs, to 0.07. Before it's relaxed, this state lies 4.9 meV per atom below the one without spin, and 4.8 on a finer k-mesh. DFT often gives a metal weak moments that the real one lacks, so this one's may not be real."]}, "run_times": {"relaxation_and_ground_state": ["The learned potential PET-MAD, first guess at the structure, which DFT may not use (3 atoms): 11 s on 4 vCPUs (Intel Xeon).", "r²SCAN single point, 4 runs (3 atoms): from 6 s (400 k-points, light settings) to 13 s (400 k-points, spin-polarised, light settings) on 4 vCPUs (AMD EPYC), summing to 40 s.", "r²SCAN relaxation (3 atoms, 400 k-points, 4 steps): 11 s on 4 vCPUs (AMD EPYC).", "r²SCAN relaxation (3 atoms, 1,944 k-points, 4 steps): 15 s on 16 vCPUs (AMD EPYC).", "r²SCAN single point, 14 runs: from 7 s (3 atoms, 200 k-points, light settings) to 3.4 min (3 atoms, 4,608 k-points, spin-polarised) on 4 vCPUs (Intel Xeon), summing to 9.8 min.", "r²SCAN relaxation (3 atoms, 1,944 k-points, spin-polarised, 4 steps): 4.8 min on 4 vCPUs (Intel Xeon).", "r²SCAN single point with band energies (3 atoms, 1,944 k-points, bands at 184 k-points, spin-polarised): 89 s on 4 vCPUs (Intel Xeon).", "Together these used 73 vCPU-minutes."]}}